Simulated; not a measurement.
{"formula": "Ba3Sc2TaO9", "space_group": "P-3m1", "property": "surface energy and work function", "of": {"face": "(1 0 -1 0)", "terminations": ["half a plane of O, with BaScO at 0.86 Å, 2 O at 1.71 Å and BaTaO at 2.53 Å beneath it as cut", "half a plane of O, with BaScO at 0.86 Å, 2 O at 1.71 Å and BaTaO at 2.53 Å beneath it as cut"]}, "method": {"name": "r²SCAN on a slab", "program": "dft", "known_error": "In our r²SCAN tests on four faces of Fe and Ni, work functions were 0.25 to 1.0 eV too low, and Fe's mean surface energy matched measurement; other magnets' are untested."}, "notes": ["The slab was started in the crystal's magnetic order, and no other was tried at the face.", "The surface stress is rough: in our test on one face of a metal, it went from 0.8 to 1.9 N/m with the mesh and the thickness.", "The cut leaves half of one plane on each side, and a face that ends in a whole plane can have very different values.", "The cut breaks 23.8 Ba–O (2.91 to 2.95 Å) and 9.5 Sc–O (2.08 to 2.14 Å) bonds per nm², for the two new faces together.", "The slab's two sides end in the same planes, but their atoms may lie differently, so its energy and stress are their means, and any pair of numbers has one for each.", "The slab is bare and stoichiometric. A learned potential (PET-OMat) chose its cut and starting positions, from which r²SCAN relaxed it, with its middle held. A reconstruction may have been missed, and no other thickness was tried.", "The values leave out spin–orbit coupling.", "The remaining notes are on the crystal's structure and ground state.", "r²SCAN can give a metal moments that are too large, or that the real one lacks, and can choose the wrong order."], "caution": "Some of these results are doubtful; see the notes after them.", "values": {"mean_surface_energy_J_per_m2": 1.16, "work_function_eV": [5.34, 4.0], "mean_tensile_surface_stress_averaged_over_directions_N_per_m": 0.8, "outer_atoms_move_out_from_slab_middle_A": [{"O": 0.4}, {"O": 0.62}]}, "structure": {"cell": {"a": 5.843, "c": 7.201}, "sites": [["Ba", "1a", 0, 0, 0], ["Ba", "2d", "1/3", "2/3", 0.3292], ["Sc", "2d", "1/3", "2/3", 0.8308], ["Ta", "1b", 0, 0, 0.5], ["O", "3e", 0.5, 0, 0], ["O", "6i", 0.1612, 0.8388, 0.6593]], "relaxed_in": "r²SCAN", "starting_structure": "a calculated one from the Alexandria database", "slab": {"atoms": 90, "thickness_A": 15.2, "surface_cell": {"a": 7.2, "b": 11.69, "gamma": 90.0}}}, "ground_state": {"method": "r²SCAN", "program": "dft", "energy_above_hull_meV_per_atom": 31, "magnetic_order": "ferromagnetic", "kind_of_order_is_decided_in_this_method": false}, "notes_on_the_results": {"notes": ["Relaxing forms new O–O bonds of 1.38 Å.", "It moves O atoms by up to 1.5 Å, so the values are of a face that has rearranged, and may no longer end as it was cut.", "Another cut of this face gives 1.19 J/m², as the mean of its two sides.", "Another cut of this face gives 1.19 J/m².", "The remaining notes are on the crystal's structure and ground state.", "The magnetic order is undecided, since the lowest states are too close to rank with confidence.", "The ground state's Fermi level lies about 0.2 eV below a gap of about 3.7 eV, with 1 hole between them for every 15 atoms. The crystal's carriers and moments are those of holes in its anions' p bands. A functional without exact exchange spreads such holes too far, and so can a hybrid on the same symmetric structure. A real crystal would probably trap them, on single anions or in bonds between two, and not be a magnetic metal."]}, "run_times": {"this_property": ["The learned potential PET-OMat, first guess at the structure, which DFT may not use (15 atoms): 9 s on 4 vCPUs (AMD EPYC).", "The learned potential PET-OMat, screening and relaxations of candidate slabs, 3 runs (at most 96 atoms): from 92 s (1 face) to 4.2 min (12 faces) on 16 vCPUs (AMD EPYC), summing to 8.0 min.", "r²SCAN relaxation in a fixed cell, 6 runs (spin-polarised, cell with vacuum): from 2.1 min (30 atoms, 49 k-points, 10 steps) to 27 min (90 atoms, 20 k-points, 11 steps) on 16 vCPUs (Intel Xeon), summing to 62 min.", "r²SCAN single point, 11 runs (spin-polarised): from 24 s (15 atoms, 900 k-points) to 16 min (90 atoms, 40 k-points, cell with vacuum) on 16 vCPUs (Intel Xeon), summing to 53 min.", "Together these used 33 vCPU-hours.", "These runs were for 6 cuts of its faces together."]}}